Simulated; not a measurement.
{"series": "A molecule breaks one of a surface atom's bonds (the etchant: HX; the proton's relay: none; the surface: Ge(111), with one H on each top Ge atom; the site: 1; the bond: to *Ge (a back bond); the atom's end groups: X; the atom's bonds to the solid: 3)", "what_changes": "the halogen X", "about": "These values are gathered from the members' own records, and the series may have further members that aren't given here. A pair of members is compared in the methods that have both. The methods disagree on it if two put it in opposite orders, each by more than any stated margin, and it's otherwise too close to tell if one is within that margin. Signs are counted likewise. A percentage is null where the mean size is within the margin. Agreement between methods doesn't show that they're right.", "quantities": [{"quantity": "the barrier from the lowest earlier minimum on the surface to the saddle, in eV", "methods_and_checks": ["Plane-wave PAW DFT on slabs in VASP 6.6.1, with no zero-point terms. A learned potential proposed the structures, r²SCAN+rVV10 converged them, and any other method is a single point on those. Where 17 saddles from the same search were set against experiments, mostly for small molecules on silicon and metals, r²SCAN+rVV10's energy from the gas was off by 0.38 eV on average (70% of their mean size), and too low in 16. Against seven measured activation energies of eliminations from silanes, halodisilanes and germanes in the gas, r²SCAN+rVV10 with zero-point terms was off by 0.18 eV on average (8%), and missed our mark on the changes between like reactions (0.28 eV off, or about 100% of their mean size). On those molecules ωB97M-V (7%) and CCSD(T) (5%) met our marks. The highest step of one atom's removal didn't predict the measured activation energies of eight whole etches of Si and SiO₂, and missed our mark. Three of those, all by halogens or their atoms, had a stage for which no path to a stable product was found, and the other five were off by 0.8 eV on average (about 80%). These checks, and any counts of repeated searches, are from calculations in our DFT code, another code. The quickest 26 of 28 steps that were searched afresh in both codes had the same sort of outcome, though in one a search found only a part of the path. Their r²SCAN+rVV10 barriers and other energies differed by a mean 0.018 eV (under 2%), and by at most 0.05 eV but for two reaction energies (0.13 and 0.28 eV), whose searches probably found different products. The other 2 weren't compared. RPBE has no dispersion term, so can put a state that dispersion binds, as it does a large adsorbed molecule, far too high. The methods' agreement is therefore also counted without it. A value “on a cluster” is a hybrid's on the slab, corrected to the named method on a cluster that is cut from it, and so isn't independent of that hybrid's."], "members": [{"member": "F", "r²SCAN+rVV10": 1.96, "HSE06-D3(BJ)": 2.17, "rev-vdW-DF2": 1.93, "RPBE": 2.12, "ωB97M-V on a cluster": 2.22}, {"member": "Cl", "r²SCAN+rVV10": 2.04, "HSE06-D3(BJ)": 2.19, "rev-vdW-DF2": 1.91, "RPBE": 2.33, "ωB97M-V on a cluster": 2.29}, {"member": "Br", "r²SCAN+rVV10": 1.93, "HSE06-D3(BJ)": 2.03, "rev-vdW-DF2": 1.78, "RPBE": 2.21, "ωB97M-V on a cluster": 2.15}], "agreement": {"margin": 0.03, "all methods but RPBE and ωB97M-V on a cluster": {"on_each_member's_sign": {"agree": 3, "disagree": 0}, "on_each_pair's_order": {"agree": 1, "disagree": 0, "too_close_to_tell": 2}}, "all methods": {"on_each_member's_sign": {"agree": 3, "disagree": 0}, "on_each_pair's_order": {"agree": 1, "disagree": 1, "too_close_to_tell": 1}}, "HSE06-D3(BJ) against r²SCAN+rVV10": {"on_each_member's_sign": {"agree": 3, "disagree": 0}, "on_each_pair's_order": {"agree": 1, "disagree": 0, "too_close_to_tell": 2}, "mean_difference": 0.153, "mean_absolute_difference_as_percent_of_the_mean_size": 7.8, "mean_absolute_difference_in_changes_between_members_as_percent_of_their_mean_size": 100.0}, "rev-vdW-DF2 against r²SCAN+rVV10": {"on_each_member's_sign": {"agree": 3, "disagree": 0}, "on_each_pair's_order": {"agree": 1, "disagree": 0, "too_close_to_tell": 2}, "mean_difference": -0.103, "mean_absolute_difference_as_percent_of_the_mean_size": 5.2, "mean_absolute_difference_in_changes_between_members_as_percent_of_their_mean_size": 109.1}, "RPBE against r²SCAN+rVV10": {"on_each_member's_sign": {"agree": 3, "disagree": 0}, "on_each_pair's_order": {"agree": 2, "disagree": 0, "too_close_to_tell": 1}, "mean_difference": 0.243, "mean_absolute_difference_as_percent_of_the_mean_size": 12.3, "mean_absolute_difference_in_changes_between_members_as_percent_of_their_mean_size": 118.2}, "ωB97M-V on a cluster against r²SCAN+rVV10": {"on_each_member's_sign": {"agree": 3, "disagree": 0}, "on_each_pair's_order": {"agree": 2, "disagree": 0, "too_close_to_tell": 1}, "mean_difference": 0.243, "mean_absolute_difference_as_percent_of_the_mean_size": 12.3, "mean_absolute_difference_in_changes_between_members_as_percent_of_their_mean_size": 36.4}}}, {"quantity": "the largest rise on the whole way from the reactants to the products, any desorption included, in eV", "methods_and_checks": ["Plane-wave PAW DFT on slabs in VASP 6.6.1, with no zero-point terms. A learned potential proposed the structures, r²SCAN+rVV10 converged them, and any other method is a single point on those. Where 17 saddles from the same search were set against experiments, mostly for small molecules on silicon and metals, r²SCAN+rVV10's energy from the gas was off by 0.38 eV on average (70% of their mean size), and too low in 16. Against seven measured activation energies of eliminations from silanes, halodisilanes and germanes in the gas, r²SCAN+rVV10 with zero-point terms was off by 0.18 eV on average (8%), and missed our mark on the changes between like reactions (0.28 eV off, or about 100% of their mean size). On those molecules ωB97M-V (7%) and CCSD(T) (5%) met our marks. The highest step of one atom's removal didn't predict the measured activation energies of eight whole etches of Si and SiO₂, and missed our mark. Three of those, all by halogens or their atoms, had a stage for which no path to a stable product was found, and the other five were off by 0.8 eV on average (about 80%). These checks, and any counts of repeated searches, are from calculations in our DFT code, another code. The quickest 26 of 28 steps that were searched afresh in both codes had the same sort of outcome, though in one a search found only a part of the path. Their r²SCAN+rVV10 barriers and other energies differed by a mean 0.018 eV (under 2%), and by at most 0.05 eV but for two reaction energies (0.13 and 0.28 eV), whose searches probably found different products. The other 2 weren't compared. RPBE has no dispersion term, so can put a state that dispersion binds, as it does a large adsorbed molecule, far too high. The methods' agreement is therefore also counted without it. A value “on a cluster” is a hybrid's on the slab, corrected to the named method on a cluster that is cut from it, and so isn't independent of that hybrid's."], "members": [{"member": "F", "r²SCAN+rVV10": 1.96, "HSE06-D3(BJ)": 2.17, "rev-vdW-DF2": 1.93, "RPBE": 2.12, "ωB97M-V on a cluster": 2.22}, {"member": "Cl", "r²SCAN+rVV10": 2.04, "HSE06-D3(BJ)": 2.19, "rev-vdW-DF2": 1.91, "RPBE": 2.33, "ωB97M-V on a cluster": 2.29}, {"member": "Br", "r²SCAN+rVV10": 1.93, "HSE06-D3(BJ)": 2.03, "rev-vdW-DF2": 1.78, "RPBE": 2.21, "ωB97M-V on a cluster": 2.15}], "agreement": {"margin": 0.03, "all methods but RPBE and ωB97M-V on a cluster": {"on_each_member's_sign": {"agree": 3, "disagree": 0}, "on_each_pair's_order": {"agree": 1, "disagree": 0, "too_close_to_tell": 2}}, "all methods": {"on_each_member's_sign": {"agree": 3, "disagree": 0}, "on_each_pair's_order": {"agree": 1, "disagree": 1, "too_close_to_tell": 1}}, "HSE06-D3(BJ) against r²SCAN+rVV10": {"on_each_member's_sign": {"agree": 3, "disagree": 0}, "on_each_pair's_order": {"agree": 1, "disagree": 0, "too_close_to_tell": 2}, "mean_difference": 0.153, "mean_absolute_difference_as_percent_of_the_mean_size": 7.8, "mean_absolute_difference_in_changes_between_members_as_percent_of_their_mean_size": 100.0}, "rev-vdW-DF2 against r²SCAN+rVV10": {"on_each_member's_sign": {"agree": 3, "disagree": 0}, "on_each_pair's_order": {"agree": 1, "disagree": 0, "too_close_to_tell": 2}, "mean_difference": -0.103, "mean_absolute_difference_as_percent_of_the_mean_size": 5.2, "mean_absolute_difference_in_changes_between_members_as_percent_of_their_mean_size": 109.1}, "RPBE against r²SCAN+rVV10": {"on_each_member's_sign": {"agree": 3, "disagree": 0}, "on_each_pair's_order": {"agree": 2, "disagree": 0, "too_close_to_tell": 1}, "mean_difference": 0.243, "mean_absolute_difference_as_percent_of_the_mean_size": 12.3, "mean_absolute_difference_in_changes_between_members_as_percent_of_their_mean_size": 118.2}, "ωB97M-V on a cluster against r²SCAN+rVV10": {"on_each_member's_sign": {"agree": 3, "disagree": 0}, "on_each_pair's_order": {"agree": 2, "disagree": 0, "too_close_to_tell": 1}, "mean_difference": 0.243, "mean_absolute_difference_as_percent_of_the_mean_size": 12.3, "mean_absolute_difference_in_changes_between_members_as_percent_of_their_mean_size": 36.4}}}, {"quantity": "the saddle's energy from the gas, in eV", "methods_and_checks": ["Plane-wave PAW DFT on slabs in VASP 6.6.1, with no zero-point terms. A learned potential proposed the structures, r²SCAN+rVV10 converged them, and any other method is a single point on those. Where 17 saddles from the same search were set against experiments, mostly for small molecules on silicon and metals, r²SCAN+rVV10's energy from the gas was off by 0.38 eV on average (70% of their mean size), and too low in 16. Against seven measured activation energies of eliminations from silanes, halodisilanes and germanes in the gas, r²SCAN+rVV10 with zero-point terms was off by 0.18 eV on average (8%), and missed our mark on the changes between like reactions (0.28 eV off, or about 100% of their mean size). On those molecules ωB97M-V (7%) and CCSD(T) (5%) met our marks. The highest step of one atom's removal didn't predict the measured activation energies of eight whole etches of Si and SiO₂, and missed our mark. Three of those, all by halogens or their atoms, had a stage for which no path to a stable product was found, and the other five were off by 0.8 eV on average (about 80%). These checks, and any counts of repeated searches, are from calculations in our DFT code, another code. The quickest 26 of 28 steps that were searched afresh in both codes had the same sort of outcome, though in one a search found only a part of the path. Their r²SCAN+rVV10 barriers and other energies differed by a mean 0.018 eV (under 2%), and by at most 0.05 eV but for two reaction energies (0.13 and 0.28 eV), whose searches probably found different products. The other 2 weren't compared. RPBE has no dispersion term, so can put a state that dispersion binds, as it does a large adsorbed molecule, far too high. The methods' agreement is therefore also counted without it. A value “on a cluster” is a hybrid's on the slab, corrected to the named method on a cluster that is cut from it, and so isn't independent of that hybrid's."], "members": [{"member": "F", "r²SCAN+rVV10": 1.49, "HSE06-D3(BJ)": 1.77, "rev-vdW-DF2": 1.5, "RPBE": 1.94, "ωB97M-V on a cluster": 1.81}, {"member": "Cl", "r²SCAN+rVV10": 1.81, "HSE06-D3(BJ)": 1.92, "rev-vdW-DF2": 1.67, "RPBE": 2.31, "ωB97M-V on a cluster": 2.06}, {"member": "Br", "r²SCAN+rVV10": 1.71, "HSE06-D3(BJ)": 1.74, "rev-vdW-DF2": 1.54, "RPBE": 2.22, "ωB97M-V on a cluster": 1.92}], "agreement": {"margin": 0.03, "all methods but RPBE and ωB97M-V on a cluster": {"on_each_member's_sign": {"agree": 3, "disagree": 0}, "on_each_pair's_order": {"agree": 2, "disagree": 0, "too_close_to_tell": 1}}, "all methods": {"on_each_member's_sign": {"agree": 3, "disagree": 0}, "on_each_pair's_order": {"agree": 2, "disagree": 0, "too_close_to_tell": 1}}, "HSE06-D3(BJ) against r²SCAN+rVV10": {"on_each_member's_sign": {"agree": 3, "disagree": 0}, "on_each_pair's_order": {"agree": 2, "disagree": 0, "too_close_to_tell": 1}, "mean_difference": 0.14, "mean_absolute_difference_as_percent_of_the_mean_size": 8.4, "mean_absolute_difference_in_changes_between_members_as_percent_of_their_mean_size": 78.1}, "rev-vdW-DF2 against r²SCAN+rVV10": {"on_each_member's_sign": {"agree": 3, "disagree": 0}, "on_each_pair's_order": {"agree": 3, "disagree": 0}, "mean_difference": -0.1, "mean_absolute_difference_as_percent_of_the_mean_size": 6.4, "mean_absolute_difference_in_changes_between_members_as_percent_of_their_mean_size": 56.2}, "RPBE against r²SCAN+rVV10": {"on_each_member's_sign": {"agree": 3, "disagree": 0}, "on_each_pair's_order": {"agree": 3, "disagree": 0}, "mean_difference": 0.487, "mean_absolute_difference_as_percent_of_the_mean_size": 29.1, "mean_absolute_difference_in_changes_between_members_as_percent_of_their_mean_size": 18.8}, "ωB97M-V on a cluster against r²SCAN+rVV10": {"on_each_member's_sign": {"agree": 3, "disagree": 0}, "on_each_pair's_order": {"agree": 3, "disagree": 0}, "mean_difference": 0.26, "mean_absolute_difference_as_percent_of_the_mean_size": 15.6, "mean_absolute_difference_in_changes_between_members_as_percent_of_their_mean_size": 34.4}}}, {"quantity": "the adsorption energy, in eV", "methods_and_checks": ["Plane-wave PAW DFT on slabs in VASP 6.6.1, with no zero-point terms. A learned potential proposed the structures, r²SCAN+rVV10 converged them, and any other method is a single point on those. Where 17 saddles from the same search were set against experiments, mostly for small molecules on silicon and metals, r²SCAN+rVV10's energy from the gas was off by 0.38 eV on average (70% of their mean size), and too low in 16. Against seven measured activation energies of eliminations from silanes, halodisilanes and germanes in the gas, r²SCAN+rVV10 with zero-point terms was off by 0.18 eV on average (8%), and missed our mark on the changes between like reactions (0.28 eV off, or about 100% of their mean size). On those molecules ωB97M-V (7%) and CCSD(T) (5%) met our marks. The highest step of one atom's removal didn't predict the measured activation energies of eight whole etches of Si and SiO₂, and missed our mark. Three of those, all by halogens or their atoms, had a stage for which no path to a stable product was found, and the other five were off by 0.8 eV on average (about 80%). These checks, and any counts of repeated searches, are from calculations in our DFT code, another code. The quickest 26 of 28 steps that were searched afresh in both codes had the same sort of outcome, though in one a search found only a part of the path. Their r²SCAN+rVV10 barriers and other energies differed by a mean 0.018 eV (under 2%), and by at most 0.05 eV but for two reaction energies (0.13 and 0.28 eV), whose searches probably found different products. The other 2 weren't compared. RPBE has no dispersion term, so can put a state that dispersion binds, as it does a large adsorbed molecule, far too high. The methods' agreement is therefore also counted without it. A value “on a cluster” is a hybrid's on the slab, corrected to the named method on a cluster that is cut from it, and so isn't independent of that hybrid's."], "members": [{"member": "F", "r²SCAN+rVV10": -0.47, "HSE06-D3(BJ)": -0.41, "rev-vdW-DF2": -0.44, "RPBE": -0.18, "ωB97M-V on a cluster": -0.4}, {"member": "Cl", "r²SCAN+rVV10": -0.23, "HSE06-D3(BJ)": -0.27, "rev-vdW-DF2": -0.23, "RPBE": -0.02, "ωB97M-V on a cluster": -0.22}, {"member": "Br", "r²SCAN+rVV10": -0.23, "HSE06-D3(BJ)": -0.29, "rev-vdW-DF2": -0.24, "RPBE": 0.01, "ωB97M-V on a cluster": -0.23}], "agreement": {"margin": 0.03, "all methods but RPBE and ωB97M-V on a cluster": {"on_each_member's_sign": {"agree": 3, "disagree": 0}, "on_each_pair's_order": {"agree": 2, "disagree": 0, "too_close_to_tell": 1}}, "all methods": {"on_each_member's_sign": {"agree": 1, "disagree": 0, "too_close_to_tell": 2}, "on_each_pair's_order": {"agree": 2, "disagree": 0, "too_close_to_tell": 1}}, "HSE06-D3(BJ) against r²SCAN+rVV10": {"on_each_member's_sign": {"agree": 3, "disagree": 0}, "on_each_pair's_order": {"agree": 2, "disagree": 0, "too_close_to_tell": 1}, "mean_difference": -0.0133, "mean_absolute_difference_as_percent_of_the_mean_size": 17.2, "mean_absolute_difference_in_changes_between_members_as_percent_of_their_mean_size": 50.0}, "rev-vdW-DF2 against r²SCAN+rVV10": {"on_each_member's_sign": {"agree": 3, "disagree": 0}, "on_each_pair's_order": {"agree": 2, "disagree": 0, "too_close_to_tell": 1}, "mean_difference": 0.00667, "mean_absolute_difference_as_percent_of_the_mean_size": 4.3, "mean_absolute_difference_in_changes_between_members_as_percent_of_their_mean_size": 16.7}, "RPBE against r²SCAN+rVV10": {"on_each_member's_sign": {"agree": 1, "disagree": 0, "too_close_to_tell": 2}, "on_each_pair's_order": {"agree": 2, "disagree": 0, "too_close_to_tell": 1}, "mean_difference": 0.247, "mean_absolute_difference_as_percent_of_the_mean_size": 79.6, "mean_absolute_difference_in_changes_between_members_as_percent_of_their_mean_size": 33.3}, "ωB97M-V on a cluster against r²SCAN+rVV10": {"on_each_member's_sign": {"agree": 3, "disagree": 0}, "on_each_pair's_order": {"agree": 2, "disagree": 0, "too_close_to_tell": 1}, "mean_difference": 0.0267, "mean_absolute_difference_as_percent_of_the_mean_size": 8.6, "mean_absolute_difference_in_changes_between_members_as_percent_of_their_mean_size": 29.2}}}, {"quantity": "the reaction energy, in eV", "methods_and_checks": ["Plane-wave PAW DFT on slabs in VASP 6.6.1, with no zero-point terms. A learned potential proposed the structures, r²SCAN+rVV10 converged them, and any other method is a single point on those. Where 17 saddles from the same search were set against experiments, mostly for small molecules on silicon and metals, r²SCAN+rVV10's energy from the gas was off by 0.38 eV on average (70% of their mean size), and too low in 16. Against seven measured activation energies of eliminations from silanes, halodisilanes and germanes in the gas, r²SCAN+rVV10 with zero-point terms was off by 0.18 eV on average (8%), and missed our mark on the changes between like reactions (0.28 eV off, or about 100% of their mean size). On those molecules ωB97M-V (7%) and CCSD(T) (5%) met our marks. The highest step of one atom's removal didn't predict the measured activation energies of eight whole etches of Si and SiO₂, and missed our mark. Three of those, all by halogens or their atoms, had a stage for which no path to a stable product was found, and the other five were off by 0.8 eV on average (about 80%). These checks, and any counts of repeated searches, are from calculations in our DFT code, another code. The quickest 26 of 28 steps that were searched afresh in both codes had the same sort of outcome, though in one a search found only a part of the path. Their r²SCAN+rVV10 barriers and other energies differed by a mean 0.018 eV (under 2%), and by at most 0.05 eV but for two reaction energies (0.13 and 0.28 eV), whose searches probably found different products. The other 2 weren't compared. RPBE has no dispersion term, so can put a state that dispersion binds, as it does a large adsorbed molecule, far too high. The methods' agreement is therefore also counted without it. A value “on a cluster” is a hybrid's on the slab, corrected to the named method on a cluster that is cut from it, and so isn't independent of that hybrid's."], "members": [{"member": "F", "r²SCAN+rVV10": 0.24, "HSE06-D3(BJ)": 0.46, "rev-vdW-DF2": 0.34, "RPBE": 0.73, "ωB97M-V on a cluster": 0.34}, {"member": "Cl", "r²SCAN+rVV10": 0.47, "HSE06-D3(BJ)": 0.52, "rev-vdW-DF2": 0.48, "RPBE": 1.07, "ωB97M-V on a cluster": 0.48}, {"member": "Br", "r²SCAN+rVV10": 0.48, "HSE06-D3(BJ)": 0.45, "rev-vdW-DF2": 0.44, "RPBE": 1.07, "ωB97M-V on a cluster": 0.46}], "agreement": {"margin": 0.03, "all methods but RPBE and ωB97M-V on a cluster": {"on_each_member's_sign": {"agree": 3, "disagree": 0}, "on_each_pair's_order": {"agree": 1, "disagree": 0, "too_close_to_tell": 2}}, "all methods": {"on_each_member's_sign": {"agree": 3, "disagree": 0}, "on_each_pair's_order": {"agree": 1, "disagree": 0, "too_close_to_tell": 2}}, "HSE06-D3(BJ) against r²SCAN+rVV10": {"on_each_member's_sign": {"agree": 3, "disagree": 0}, "on_each_pair's_order": {"agree": 1, "disagree": 0, "too_close_to_tell": 2}, "mean_difference": 0.08, "mean_absolute_difference_as_percent_of_the_mean_size": 25.2, "mean_absolute_difference_in_changes_between_members_as_percent_of_their_mean_size": 104.2}, "rev-vdW-DF2 against r²SCAN+rVV10": {"on_each_member's_sign": {"agree": 3, "disagree": 0}, "on_each_pair's_order": {"agree": 2, "disagree": 0, "too_close_to_tell": 1}, "mean_difference": 0.0233, "mean_absolute_difference_as_percent_of_the_mean_size": 12.6, "mean_absolute_difference_in_changes_between_members_as_percent_of_their_mean_size": 58.3}, "RPBE against r²SCAN+rVV10": {"on_each_member's_sign": {"agree": 3, "disagree": 0}, "on_each_pair's_order": {"agree": 2, "disagree": 0, "too_close_to_tell": 1}, "mean_difference": 0.56, "mean_absolute_difference_as_percent_of_the_mean_size": 141.2, "mean_absolute_difference_in_changes_between_members_as_percent_of_their_mean_size": 45.8}, "ωB97M-V on a cluster against r²SCAN+rVV10": {"on_each_member's_sign": {"agree": 3, "disagree": 0}, "on_each_pair's_order": {"agree": 2, "disagree": 0, "too_close_to_tell": 1}, "mean_difference": 0.03, "mean_absolute_difference_as_percent_of_the_mean_size": 10.9, "mean_absolute_difference_in_changes_between_members_as_percent_of_their_mean_size": 50.0}}}]}